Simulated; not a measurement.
{"film": "amorphous In–Ga oxide (In:Ga = 1:1)", "defect": "one H in an oxygen vacancy", "method": "Plane-wave PAW DFT in VASP 6.6.1, with the potentials In_d, Ga_d_GW, Zn, O and H, at 450 eV, in a periodic amorphous cell of about 72 metal atoms, made self-consistent at the one k-point (¼, ¼, ¼). Each run begins with a rough one in PBEsol, which in a charged cell gives a BRMIX warning, as it starts from neutral atoms. Every run is a single point at a structure that r²SCAN relaxed in our DFT code, in a cell that a learned potential had quenched. A defect's structure is a minimum from a search about one site. It needn't be the lowest there, nor its charge the stable one. The cell has one defect for about 100 O, and a uniform background cancels any charge. Its O are matched to the perfect film's by the least movement, which also names any vacant site, and a distance from the defect is from the nearest of that site and its H. r²SCAN and LAK are meta-GGAs, and HSE06 is a screened hybrid. A shift is a core electron's binding energy, as XPS sees it, less its element's mean in the perfect cell. An initial-state shift has no hole, and is that of the depth of r²SCAN's 1s level, for the metals too. A shift with the hole comes from the cost in total energy of taking an electron from one atom's O 1s, In 3d, Ga 2p or Zn 2p shell and out of the cell, while the valence electrons relax, without spin, and the atoms and the other core electrons are held. That cost less the 1s level's depth is set against its mean over eight O, or two atoms of that metal, drawn at random from the perfect cell, and the difference is added to the initial-state shift. A defect's cell is aligned with the perfect one on the levels of the half of the atoms that lie furthest from the defect. The atoms described are any hydroxyl's O, the nearest metal to any H on metal and, where electrons are trapped, the nearby metal or pair of metals whose spheres gain most s electrons in r²SCAN. Beside an H, those must also match the metals that hold the electrons in our DFT code. If that leaves no O or no metal, the most changed one is added, which is that within 4 Å whose 1s level the defect moves most, up or down. In, Ga and Zn count as bonded to O within 2.65, 2.35 and 2.5 Å, and to H within 2.45, 2.2 and 2.25, and H to O within 1.3.", "film's_making": "The film is modelled by 8 cubic, periodic and stoichiometric cells of 180 atoms, with no surface and no hydrogen of their own. A learned potential cooled each from a melt, at 10 K/ps from 1,900 to 700 K, at no pressure. r²SCAN relaxed the cells to zero pressure, though a cube keeps a shear stress of about 1 GPa, and aged them: it put a vacancy (neutral, and +2) or a proton at each O, or a hydride beside each metal atom, relaxed, undid that and relaxed again, and kept any form that was over 0.04 eV lower with no O–O or metal–metal bond. A wider search can still find lower ones. A sputtered or ALD film isn't made so, and its structure may differ.", "known_errors": "An initial-state shift can have the wrong sign beside a defect: in our first 450 or so defects, r²SCAN's hole added 0.4 to 1.0 eV at a hydroxyl, and took 0.3 to 1.0 eV from a metal with trapped electrons, 0.2 ± 0.1 from a hydride's metal and 0.1 ± 0.2 from an O beside a vacancy. Beside a charged defect that was alone, with no free carriers, the shifts would be roughly 0.2 eV higher for each positive charge and lower for each negative one, which can be 100% of them, and that isn't added. The few drawn atoms leave the zero of the shifts with a hole unsure by about 0.04 eV, or 8% of a shift of 0.5 eV. In five defects' cells, a cutoff of 600 eV or four k-points moved r²SCAN's shifts by at most 0.01 eV, or 2% of their mean size. Between gases, such shifts were within about 5% of those of PySCF with all electrons, though each metal had only two or three gases. No larger cell was tried, and no second code has repeated a film.", "lab_check": "Against hydroxyls' measured O 1s shifts in eight crystalline hydroxides and oxyhydroxides, r²SCAN's were 14% (0.16 eV) off on average, mostly too small, which passes our bar of 25%. LAK's and HSE06's were 12% off. In amorphous InGaZnO₄, ZnGa₂O₄ and ZnAl₂O₄, seven separations of O 1s from a metal's line, less the same in that metal's own oxide, were 92% (0.23 eV) off in r²SCAN, which misses that bar, though the sources themselves scatter by 0.1 to 0.3 eV. The shifts of metal–metal bonds in GaSe and InSe had the right sign and were 33% too small, but are too few for a test. No shift at a vacancy or a hydride was checked.", "series": "XPS shifts: single H atoms in oxygen vacancies in amorphous In–Ga oxide (In:Ga = 1:1)", "cell": {"name": "cell 5, site 135", "atoms_with_no_defect": "In36 Ga36 O108", "side_Å": 13.21, "film's_density_g/cm³": 6.02}, "charge": "−1", "hydrogen_is": "H on metal", "metals_about_the_vacant_site_in_the_perfect_film": "In3Ga", "atoms_within_4_Å_of_the_defect_or_described_below,_by_their_numbers_in_this_cell,_xyz_in_Å": "the vacant site: -0.60 0.55 0.41; H 179: 0.00 0.00 0.00; O 148: -1.86 0.86 1.22; Ga 61: 0.42 -0.74 1.37; In 24: 1.50 1.50 -0.26; O 117: 2.07 0.23 1.34; O 164: 0.00 2.96 -0.08; In 9: -1.15 2.80 1.65; In 16: -0.59 -0.44 -2.53; O 73: 0.04 -2.51 0.84; In 27: -3.14 0.48 -0.35; O 119: 0.99 -1.67 -1.84; O 123: 0.74 1.31 -2.23; O 160: -1.90 1.37 -1.98; O 134: -2.13 -1.36 -1.32; O 163: -0.18 -0.66 3.08; In 30: -2.25 -0.23 2.91; O 144: 0.69 2.46 2.68; Ga 40: -0.50 2.94 -1.89; Ga 56: 1.12 -3.17 -0.69; O 103: 3.40 0.40 -1.01; Ga 69: 2.86 -1.23 -1.96; O 135: -3.25 -1.69 1.62; O 140: 2.84 -2.37 -0.17; In 34: -2.21 -3.00 0.17; O 130: -3.03 3.44 1.10", "about_this_form": ["A wider search in r²SCAN has since found a lower form at this site and charge.", "In r²SCAN this form's highest filled level lies over the conduction edge or within 0.3 eV of it, so in a larger cell the band may take its electrons.", "Its H is bonded as at charge +1, and metals nearby trap the two further electrons. Except in Ga-rich films with no In, such forms nearly always lie over their site's form at +1 in HSE06, even with the Fermi level at the conduction edge.", "The film doesn't go back once this defect is undone, so its changes include a lasting rearrangement."], "atoms": [{"line": "O 1s of atom 160", "is": "the most changed O within 4 Å", "neighbours_(and_how_many_O_each_metal_has)": "Ga at 1.87 Å (5 O), Ga at 2.11 Å (3 O), In at 2.23 Å (6 O), In at 2.30 Å (5 O)", "from_the_defect_Å": 2.84, "in_the_perfect_film": "Ga at 1.80 Å (5 O), In at 2.10 Å (6 O), In at 2.16 Å (5 O)", "moved_from_there_Å": 0.42, "initial-state_shift_in_r²SCAN_eV": 0.53, "of_which_the_change_from_the_perfect_film_eV": 0.86, "shift_with_the_hole_eV": {"r²SCAN": 0.32, "LAK": 0.31, "HSE06": 0.3}}, {"line": "Ga 2p of atom 61", "is": "the nearest metal to an H on metal", "neighbours": "O at 1.81, 1.89 and 1.91 Å; H at 1.61 Å; nearest metal In at 2.97 Å", "from_the_defect_Å": 1.61, "in_the_perfect_film": "O at 1.83, 1.87, 1.88 and 1.89 Å; nearest metal In at 3.09 Å", "moved_from_there_Å": 0.08, "initial-state_shift_in_r²SCAN_eV": 0.27, "of_which_the_change_from_the_perfect_film_eV": 0.4, "shift_with_the_hole_eV": {"r²SCAN": 0.05, "LAK": 0.09, "HSE06": 0.04}}, {"line": "Ga 2p of atom 40", "is": "a metal with a share of the trapped electrons", "neighbours": "O at 1.87, 2.08 and 2.11 Å; nearest metal In at 2.96 Å", "from_the_defect_Å": 3.32, "in_the_perfect_film": "O at 1.86, 1.91, 1.95, 2.00 and 2.05 Å; nearest metal Ga at 2.83 Å", "moved_from_there_Å": 2.36, "s_electrons_gained_in_r²SCAN": 0.26, "initial-state_shift_in_r²SCAN_eV": 0.01, "of_which_the_change_from_the_perfect_film_eV": -0.12, "shift_with_the_hole_eV": {"r²SCAN": -0.75, "LAK": -0.74, "HSE06": -0.83}}], "other_atoms_within_4_Å": {"columns": "the atom (and its neighbours), its distance from the defect in Å, its initial-state shift in r²SCAN, and the change in that from the perfect film, in eV", "rows": ["O 148 (In3, was In4) 1.53 -0.27 -0.43", "In 24 (5 O and 1 H, was 5 O) 2.14 0.43 0.37", "O 117 (In3Ga) 2.48 0.34 0.24", "O 164 (In2Ga) 2.52 -0.12 0.15", "In 9 (5 O, was 6 O) 2.62 -0.17 -0.19", "In 16 (5 O) 2.64 0.83 0.47", "O 73 (InGa3) 2.65 0.47 0.04", "In 27 (6 O) 2.65 0.43 0.32", "O 119 (InGa2) 2.68 -0.05 0.01", "O 123 (In3Ga, was In3) 2.69 0.29 0.82", "O 134 (In4) 2.85 0.34 0.16", "O 163 (InGa2) 2.96 -0.33 -0.07", "In 30 (5 O) 3.10 -0.39 -0.26", "O 144 (In3) 3.23 -0.38 0.06", "Ga 56 (5 O) 3.44 0.12 0.16", "O 103 (In2Ga2, was InGa2) 3.56 0.74 0.73", "Ga 69 (5 O, was 4 O) 3.68 0.09 0.23", "O 135 (In4, was In5) 3.68 0.24 0.04", "O 140 (InGa3, was InGa2) 3.71 -0.15 0.34", "In 34 (6 O) 3.73 0.11 -0.11", "O 130 (In2Ga, was InGa2) 3.84 -0.47 0.01"]}, "initial-state_shifts_in_r²SCAN_of_the_cell's_107_O": {"mean_change_from_the_perfect_film_of_the_14_within_4_Å_eV": 0.21, "greatest_eV": {"here": 0.89, "at_the_same_sites_in_the_perfect_film": 0.98}, "number_over_+0.8_eV": {"here": 1, "at_the_same_sites_in_the_perfect_film": 2}}, "rough_addition_to_the_shifts_beside_the_defect_if_it_were_alone,_with_no_background_or_free_carriers,_as_a_point_charge_in_the_film's_calculated_static_permittivity_eV": -0.2, "mean_seconds_for_one_hole_on_16_vCPUs,_with_the_last_two_starting_from_r²SCAN's_orbitals": {"the start in PBEsol": 293, "r²SCAN": 412, "LAK": 521, "HSE06": 2698}, "run_times": ["r²SCAN ground state, with core levels and field gradients, in VASP, 2 runs (180 atoms): 792 to 1,024 s each on 16 vCPUs (AMD EPYC, Intel Xeon).", "single points with a core hole in r²SCAN, then LAK, then HSE06, in VASP, 3 runs (180 atoms): 3,344 to 4,229 s each on 16 vCPUs (AMD EPYC, Intel Xeon).", "LAK ground state, with core levels and field gradients, in VASP (180 atoms): 854 s on 16 vCPUs (AMD EPYC).", "HSE06 ground state, with core levels and field gradients, in VASP (180 atoms): 3,367 s on 16 vCPUs (AMD EPYC)."]}